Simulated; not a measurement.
{"material": "amorphous Nb₃₈Ti₂₈W₁₈Zr₁₆ oxide", "family": "optical oxide films and glasses", "design": {"base": "Nb", "second": "Ti", "second_percent": 28, "third": "Zr", "third_percent": 16, "fourth": "W", "fourth_percent": 18}, "nominal_atomic_percent": {"Nb": 11.28, "O": 70.33, "Ti": 8.31, "W": 5.34, "Zr": 4.75}, "method": "One cell of this glass, which learned potentials quenched from the melt and DFT then relaxed. One cell's values scatter about the glass's. Springs kept the hot anions from pairing. So fast a quench leaves more disorder than a real glass has, and the composition may really crystallise or unmix. VASP then calculated the cells in r²SCAN+rVV10 at one k-point, without spin. A cell counts as relaxed if no force is over 0.15 eV/Å. A learned potential proposes how the ions follow a strain or a field, and directions in which it slides are pinned. That can leave one cell's modulus a fifth too high. The moduli are Voigt's averages, an upper bound. Neighbours are counted within 1.32 times the cation's usual distance to its three nearest anions, and their means are over the cations. The mean bond length averages each kind of bond's median. The formation energy is from the elements' crystals and molecules, whose runs had their own cutoff and k-meshes, with no correction. The electrons' responses are plain r²SCAN's. The spectrum is of independent electrons on a finer mesh, with the empty bands raised by HSE06's shift. Tauc's line is fitted where α is 30,000 to 200,000 per cm, and no gap is given where it ends well below the cells' lowest transitions. The index is at 633 nm, from ε∞ in a finite field, with that spectrum's dispersion.", "check_against_measurements": {"summary": "Against measurements on dense films and bulk glasses of oxides and oxynitrides, this method's mean error, and its root-mean-square error in a change, were: density 1% low and 5% (45 cases); Young's modulus 18% low and 21% (29 cases); index 1% high and 3% (34 cases); dielectric constant κ 3% low and 37% (76 cases); Tauc gap 13% low and 23% (31 cases, and 1 with no value). Over amorphous materials of all sorts, they were 1% high and 2% for 50 bond lengths, and 1% high and 13% for 53 coordination numbers. No formation energy or thermal conductivity was compared.", "properties": {"density": {"bar": "met", "least_change_taken_as_resolved": "12%"}, "Young's modulus": {"bar": "missed, with an error in a change of 21% (23% among films), against a bar of 11% and 64% for predicting no change", "least_change_taken_as_resolved": "26%"}, "refractive index": {"bar": "missed, with an error in a change of 4.1% among films, against a bar of 3.5% and 19% for predicting no change", "least_change_taken_as_resolved": "7%"}, "dielectric constant κ": {"bar": "missed, with an error in a change of 37% (45% among films), against a bar of 15% and 90% for predicting no change", "least_change_taken_as_resolved": "57%"}, "Tauc gap": {"bar": "missed, with an error in a change of 23%, against a bar of 9% and 39% for predicting no change", "least_change_taken_as_resolved": "26%"}, "mean bond length": {"bar": "missed, with an error in a change of 2.7% among films, against a bar of 2% and 22% for predicting no change", "least_change_taken_as_resolved": "4%"}, "mean coordination number": {"bar": "missed, with an error in a change of 13% (15% among films), against a bar of 10% and 69% for predicting no change", "least_change_taken_as_resolved": "17%"}}}, "atoms_in_the_cell": {"Nb": 10, "O": 69, "Ti": 8, "W": 6, "Zr": 5}, "density_g_per_cm3": 4.569, "youngs_modulus_gpa": 60.606, "mean_coordination": 5.31, "mean_bond_length_angstrom": 1.949, "formation_energy_ev_per_atom": -2.907, "bulk_modulus_gpa": 34.293, "shear_modulus_gpa": 25.138, "failures": [], "structure_from_the_learned_potential": {"cubic_cell_side_angstrom": 11.358, "positions_angstrom": {"Nb": [[9.167, 3.5, 3.135], [2.64, 3.643, 1.615], [1.904, 9.364, 6.934], [11.107, 4.505, 8.555], [4.657, 10.407, 3.287], [3.063, 3.969, 5.363], [0.3, 6.447, 2.675], [10.055, 9.862, 7.905], [10.29, 7.523, 10.543], [3.269, 6.96, 1.237]], "O": [[3.105, 5.566, 4.521], [0.578, 0.805, 4.078], [10.554, 0.701, 6.475], [3.273, 10.356, 7.173], [1.527, 9.651, 5.085], [0.236, 8.91, 11.002], [2.811, 1.801, 0.363], [0.675, 11.271, 1.428], [0.473, 5.492, 6.984], [1.926, 5.635, 2.198], [4.74, 9.368, 4.777], [1.481, 4.498, 9.126], [3.591, 7.697, 2.948], [0.953, 3.543, 0.737], [2.112, 10.712, 10.335], [6.858, 6.333, 8.653], [3.22, 4.724, 7.004], [4.045, 6.242, 9.004], [7.669, 8.594, 3.416], [5.254, 2.417, 10.311], [11.311, 6.559, 9.36], [9.405, 1.564, 2.744], [1.595, 2.674, 5.942], [2.073, 6.954, 11.133], [4.899, 11.116, 11.257], [4.701, 3.153, 4.935], [5.621, 9.486, 1.91], [0.163, 1.393, 10.389], [9.194, 0.172, 8.706], [6.683, 4.742, 11.08], [5.155, 8.809, 9.516], [7.218, 6.793, 1.923], [8.729, 6.505, 10.613], [8.979, 3.745, 1.263], [6.988, 8.788, 11.273], [2.915, 10.677, 2.886], [8.091, 10.589, 1.704], [5.85, 6.505, 4.586], [4.428, 2.582, 1.839], [2.344, 3.266, 3.328], [10.845, 4.476, 2.675], [5.974, 4.451, 2.62], [5.044, 7.131, 0.486], [9.482, 8.783, 9.31], [10.612, 2.868, 7.659], [9.36, 5.4, 7.844], [8.542, 7.438, 5.315], [5.198, 7.703, 6.857], [8.764, 9.843, 6.581], [3.328, 8.923, 0.482], [8.034, 1.734, 6.549], [2.591, 7.471, 6.414], [8.155, 2.886, 8.997], [10.833, 8.222, 6.958], [10.104, 4.265, 10.219], [7.924, 11.067, 4.307], [6.736, 1.502, 1.11], [11.106, 6.475, 4.425], [0.509, 10.343, 7.937], [3.956, 5.037, 1.062], [5.544, 0.732, 3.351], [10.287, 3.044, 4.811], [10.855, 6.199, 0.846], [8.419, 5.059, 3.95], [7.397, 2.554, 3.673], [10.316, 9.699, 3.974], [2.085, 8.228, 8.746], [0.854, 8.199, 2.448], [9.454, 8.345, 1.072]], "Ti": [[5.125, 9.24, 0.065], [5.621, 2.842, 3.385], [6.0, 5.54, 1.126], [7.456, 6.659, 3.916], [10.645, 4.342, 0.719], [8.755, 9.501, 4.758], [1.917, 8.735, 10.501], [7.807, 0.759, 2.872]], "W": [[9.056, 1.789, 7.899], [7.832, 8.823, 1.512], [5.121, 1.512, 0.381], [1.393, 0.645, 11.323], [5.371, 7.308, 8.539], [0.077, 1.819, 5.41]], "Zr": [[2.134, 6.211, 8.081], [0.843, 10.13, 3.299], [10.135, 6.578, 6.256], [8.067, 4.942, 9.621], [4.077, 7.394, 4.925]]}}, "structure_relaxed_by_dft": {"cubic_cell_side_angstrom": 11.305, "positions_angstrom": {"Nb": [[9.133, 3.501, 3.11], [2.637, 3.623, 1.635], [1.894, 9.318, 6.91], [11.027, 4.407, 8.477], [4.669, 10.337, 3.253], [3.036, 3.929, 5.37], [0.302, 6.427, 2.645], [10.0, 9.874, 7.841], [10.269, 7.488, 10.471], [3.249, 6.945, 1.239]], "O": [[3.069, 5.525, 4.521], [0.516, 0.755, 4.192], [10.319, 0.62, 6.496], [3.293, 10.268, 7.157], [1.598, 9.546, 5.021], [0.26, 8.881, 10.966], [2.845, 1.827, 0.357], [0.673, 11.289, 1.425], [0.46, 5.426, 6.933], [1.93, 5.599, 2.169], [4.739, 9.353, 4.774], [1.437, 4.399, 9.081], [3.601, 7.698, 2.947], [0.951, 3.473, 0.731], [2.119, 10.707, 10.285], [6.831, 6.369, 8.666], [3.179, 4.679, 7.005], [4.009, 6.203, 8.964], [7.643, 8.569, 3.403], [5.235, 2.413, 10.22], [11.291, 6.511, 9.276], [9.407, 1.584, 2.676], [1.552, 2.628, 5.978], [2.094, 6.927, 11.048], [4.89, 11.079, 11.255], [4.691, 3.134, 4.926], [5.637, 9.378, 1.896], [0.159, 1.426, 10.285], [9.027, 0.137, 8.726], [6.631, 4.709, 11.022], [5.052, 8.819, 9.468], [7.196, 6.779, 1.912], [8.727, 6.459, 10.576], [8.913, 3.79, 1.253], [6.98, 8.731, 11.177], [2.93, 10.674, 2.863], [8.055, 10.539, 1.663], [5.803, 6.48, 4.569], [4.426, 2.598, 1.855], [2.311, 3.224, 3.336], [10.816, 4.461, 2.652], [5.984, 4.446, 2.629], [5.019, 7.101, 0.451], [9.494, 8.769, 9.263], [10.505, 2.797, 7.52], [9.304, 5.374, 7.801], [8.493, 7.406, 5.3], [5.16, 7.673, 6.823], [8.67, 9.749, 6.563], [3.321, 8.91, 0.516], [7.795, 1.613, 6.546], [2.551, 7.4, 6.419], [8.108, 2.899, 8.915], [10.807, 8.221, 6.92], [10.044, 4.222, 10.149], [7.947, 11.044, 4.272], [6.749, 1.571, 1.09], [11.047, 6.472, 4.389], [0.518, 10.359, 7.864], [3.959, 5.026, 1.078], [5.567, 0.705, 3.288], [10.228, 3.014, 4.8], [10.867, 6.153, 0.796], [8.398, 5.052, 3.952], [7.403, 2.535, 3.672], [10.312, 9.617, 3.964], [2.065, 8.209, 8.71], [0.932, 8.158, 2.386], [9.45, 8.282, 1.081]], "Ti": [[5.117, 9.212, 0.057], [5.622, 2.827, 3.388], [5.969, 5.516, 1.122], [7.412, 6.637, 3.906], [10.61, 4.309, 0.689], [8.732, 9.462, 4.732], [1.935, 8.737, 10.459], [7.816, 0.762, 2.821]], "W": [[8.911, 1.708, 7.827], [7.806, 8.759, 1.487], [5.118, 1.546, 0.374], [1.39, 0.706, 11.255], [5.317, 7.303, 8.515], [0.005, 1.792, 5.508]], "Zr": [[2.071, 6.175, 8.099], [0.885, 10.085, 3.271], [10.091, 6.564, 6.232], [8.016, 4.918, 9.563], [4.031, 7.378, 4.924]]}}, "run_times": ["melt and quench on the learned potential PET-MAD-S 1.6 (with VASP's single points, to correct its pressure), 6 runs (98 to 101 atoms): 3,977 to 8,525 s each on 4 vCPUs (AMD EPYC, Intel Xeon).", "r²SCAN+rVV10 relaxation in VASP, 6 runs (98 to 101 atoms): 600 to 4,103 s each on 16 vCPUs (AMD EPYC, Intel Xeon).", "r²SCAN response to a field in VASP, 4 runs (98 to 101 atoms): 1,848 to 11,251 s each on 16 vCPUs (AMD EPYC, Intel Xeon).", "r²SCAN+rVV10 force constants in VASP, 4 runs (98 to 101 atoms): 913 to 1,241 s each on 16 vCPUs (AMD EPYC).", "r²SCAN+rVV10 elastic constants in VASP, 6 runs (98 to 101 atoms): 1,010 to 2,121 s each on 16 vCPUs (AMD EPYC, Intel Xeon).", "HSE06 levels in VASP, 4 runs (98 to 101 atoms): 352 to 788 s each on 16 vCPUs (AMD EPYC, Intel Xeon).", "r²SCAN optical spectrum in VASP, 4 runs (98 to 101 atoms): 720 to 1,583 s each on 16 vCPUs (AMD EPYC, Intel Xeon)."]}